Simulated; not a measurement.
{"formula": "Rb2PuI2Br4", "space_group": "C2/m", "property": "orbital make-up of the electronic states", "method": {"name": "r²SCAN+U (U = 1 eV on Pu), with Löwdin's projections of the states", "program": "dft", "known_error": "We haven't tested it with a U on an f shell, and without a U another choice of orbitals often changes a share by 10 to 60% of itself, and typically moves a centre by 0.1 eV, or by 0.3 for an early metal's d and 0.7 for a metal's p."}, "notes": ["The DFT code projects the states on free atoms' orbitals, made orthogonal by Löwdin's method, and our own script averages over energy, so counts and shares are approximate.", "A shell's centre is the mean energy of the middle 80% of its filled states, over all its element's atoms, and its marks are the means around their 10% and 90% points. Its count includes its share of the bonds, so a formally empty shell has one too.", "Energies are from the valence-band top, and states are counted down to −12 eV, or −17 for Rb 4p, Pu 6d, I 5p and Br 4p. A shell may have gaps between its marks, so its centre is a mean and needn't be a level. Weight in a distant band can pull a mark far out, and the centre too.", "The U lowers the filled states of the shell that it acts on and raises the empty ones, so these figures depend on its size.", "In reality the 5f states of Pu are much changed by spin–orbit coupling and by correlation, which are left out, so their figures are only a rough guide.", "The shares of the highest filled and the lowest empty state are means over any states that are degenerate with them. Those within 0.3 eV can differ, since a flatter band nearby can outweigh that state.", "The rest of the states lies in shells that aren't named, such as most elements' outer s, or in no orbital, as between the atoms. Most metals' empty p shells aren't projected on, so their neighbours' counts and shares take in part of that weight.", "The d shell of Pu is wide enough to take in part of the neighbours' states, so its weight in the filled states can be too high.", "These states are calculated without spin–orbit coupling, which would split Br 4p, I 5p and Rb 4p.", "The remaining notes are on the crystal's structure and ground state.", "r²SCAN+U can choose the wrong magnetic order, or give one to a crystal that really has none."], "caution": "The crystal's structure or ground state is in some doubt; see the notes after the results.", "structure": {"cell": {"a": 13.92, "b": 7.803, "c": 8.058, "beta": 123.33}, "sites": [["Rb", "4i", 0.2403, 0, 0.7038], ["Pu", "2a", 0, 0, 0], ["I", "4i", 0.2554, 0, 0.1834], ["Br", "8j", 0.0381, 0.2447, 0.278]], "relaxed_in": "r²SCAN+U (U = 1 eV on Pu)", "starting_structure": "a calculated one from the Alexandria database"}, "values": {"filled_shells": {"Rb 4p": {"electrons_per_atom": 6.0, "centre_eV": -9.67, "lower_mark_eV": -9.7, "upper_mark_eV": -9.6}, "Pu 6d": {"electrons_per_atom": 2.4, "centre_eV": null, "lower_mark_eV": null, "upper_mark_eV": -1.3}, "Pu 5f": {"electrons_per_atom": 4.9, "centre_eV": -1.82, "lower_mark_eV": -2.4, "upper_mark_eV": -0.5}, "I 5p": {"electrons_per_atom": 5.3, "centre_eV": -0.8, "lower_mark_eV": -2.0, "upper_mark_eV": -0.2}, "Br 4p": {"electrons_per_atom": 5.4, "centre_eV": -1.5, "lower_mark_eV": -2.5, "upper_mark_eV": -0.5}}, "shares_within_0.3_eV_of_the_valence_band_top_percent": {"I 5p": 64, "Br 4p": 27, "Pu 5f": 7, "Pu 6d": 1, "the rest": 1}, "shares_within_0.3_eV_of_the_conduction_band_bottom_percent": {"Pu 5f": 80, "Br 4p": 11, "I 5p": 8, "the rest": 1}, "shares_of_the_highest_filled_state_percent": {"I 5p": 54, "Pu 5f": 24, "Br 4p": 22, "the rest": 1}, "shares_of_the_lowest_empty_state_percent": {"Pu 5f": 92, "Br 4p": 4, "I 5p": 3, "the rest": 1}}, "ground_state": {"method": "r²SCAN+U", "program": "dft", "energy_above_hull_meV_per_atom": 54, "magnetic_order": "antiferromagnetic"}, "notes_on_the_results": {"notes": ["Part of Pu 6d lies far down, among the s bands, which pull its lower mark down to −13.4 eV, and can pull its centre too, which comes out at −3.76 eV, so neither is given as a value.", "The highest energy at which Rb 4p holds most of the states is −9.60 eV, and the next band begins 6.55 eV above that.", "The remaining notes are on the crystal's structure and ground state.", "The crystal's relaxation began in space group I4/mmm with 9 atoms in the primitive cell, and didn't keep that symmetry.", "The ground state's moments on plutonium are the spins alone, without the orbital moments that spin–orbit coupling brings. The real moments on plutonium, and their order, may be quite different, or they may vanish.", "The electrons with a U may settle in several states, and this is the lowest that a search found in this cell. An order of f orbitals can distort a crystal far more here than it really does."]}, "run_times": {"this_property": ["r²SCAN+U single point with density of states (18 atoms, 4×4×4 k-mesh, 9×9×9 k-mesh for the density of states, spin-polarised): 9.8 min on 16 vCPUs (Intel Xeon)."]}}